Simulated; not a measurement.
{"formula": "Cu2CdSiSeS3", "space_group": "Cm", "property": "point defect", "of": {"defect": "S on Se's site"}, "method": {"name": "r²SCAN supercell at one k-point, searched from several starting structures in PBEsol, corrected for its size, and set against HSE06's band edges", "program": "VASP 6.6.1, with our DFT code for the band edges and the permittivity, and pydefect 0.10.1 for the correction"}, "notes": ["Charges from +2 to −2 were calculated, in a supercell of 48 atoms whose images lie 10.1 Å apart. There, at one mean-value k-point, away from Γ, VASP relaxed 17 defect structures with PBEsol, and then, with r²SCAN, the best at each charge that the defect held. A relaxation stops, often at its first step in the second functional, once it is predicted to gain under 4 meV more in the first or 8 meV in the second, and that gain is counted. One that runs out of steps may have up to 50 meV left. The size correction (after Kumagai and Oba) uses a static permittivity of 9.2 to 10.3 by axis.", "An electron that might trap itself beside it wasn't sought. Only the nearest neighbours are listed, so longer bonds may be left out.", "The remaining notes are on the crystal's structure and ground state.", "r²SCAN puts Cu's and Ag's filled d levels too high, so such a compound's gap is typically 0.6 to 1.1 eV too narrow, and can close."], "caution": "Some of these results are doubtful; see the notes after them.", "structure": {"cell": {"a": 7.823, "b": 7.805, "c": 6.473, "beta": 126.49}, "sites": [["Cu", "4b", 0, 0.2357, 0], ["Cd", "2a", 0.4908, 0, 0.4784], ["Si", "2a", 0.9813, 0, 0.4806], ["Se", "2a", 0.3443, 0, 0.7537], ["S", "2a", 0.8945, 0, 0.7394], ["S", "4b", 0.3595, 0.2823, 0.2265]], "relaxed_in": "r²SCAN", "starting_structure": "a calculated one from the Open Quantum Materials Database"}, "values": {"host_band_gap_eV": 2.09, "stable_charges": [0], "transition_levels": [], "formation_energy_with_fermi_level_at_valence_band_top_eV": {"0": -0.08}, "formation_energy_with_fermi_level_in_mid_gap_eV": -0.08, "growth_for_these_energies": {"favours_the_defect": "most", "chemical_potentials_from_elements_at_0_K_eV": {"S": -1.0, "Se": -0.74}, "in_equilibrium_with": ["the phases into which the crystal would decompose, in its place", "solid CdSe from the Materials Project", "solid Cu₄Si from our own calculations", "solid SiS₂ from the Materials Project", "solid Cu₅Si₂S₇ (structure by analogy)", "solid Cu₂CdSiS₄ from the Materials Project"]}, "opposite_growth": {"chemical_potentials_from_elements_at_0_K_eV": {"S": -1.0, "Se": -0.67}, "in_equilibrium_with": ["the phases into which the crystal would decompose, in its place", "solid CdSe from the Materials Project", "solid SiS₂ from the Materials Project", "solid Cd₄SiSe₆ from the Materials Project"], "adds_to_formation_energy_eV": 0.07}}, "ground_state": {"method": "r²SCAN", "program": "our DFT code", "energy_above_hull_meV_per_atom": 14, "magnetic_order": "none"}, "notes_on_the_results": {"notes": ["Aligned by the mean electrostatic potential, HSE06's valence-band top lies 0.71 eV below r²SCAN's, and its conduction-band bottom 0.13 eV above r²SCAN's, whose gap is 1.25 eV with the supercell's settings. Unless it is said below, a deep level stays put while those edges move, so its depth changes by that edge's shift.", "The defect is neutral at every Fermi level, with no level in the gap.", "At a charge of 0, it has 1 Si at 2.15 Å, 2 Cu at 2.32 Å and 1 Cd at 2.56 Å, where Se had 1 Si at 2.28 Å, 2 Cu at 2.44 Å and 1 Cd at 2.63 Å.", "These energies put the crystal 14 meV per atom above its competing phases of other formulas, which is within the functional's error, so it is taken as level with them, which narrows the chemical potentials' range or fixes them.", "With the Fermi level at the valence-band top, the formation energy is 5.50 eV at a charge of −2. By these runs that charge is never stable, and in a larger cell the defect may not keep it.", "When neutral it costs about nothing, so it mixes freely with the host."], "on_the_method": {"known_error": "This sort of defect wasn't checked systematically, but donors' levels deeper than 0.1 eV were 0.4 eV from measured ones on average, and anion vacancies' 0.6 eV; formation energies were 0.5 eV off for Schottky and Frenkel pairs, nearly all in halides, and a like calculation of neutral oxygen vacancies was 0.8 eV off."}}, "run_times": {"this_property": ["Our DFT code, r²SCAN single point (8 atoms, 60 k-points): 7 s on 4 vCPUs (AMD EPYC 9R45).", "Our DFT code, HSE06 single point with band energies (8 atoms, 100 k-points, bands at 3 k-points): 95 s on 16 vCPUs (AMD EPYC).", "Our DFT code, r²SCAN single point with band energies (8 atoms, 128 k-points, bands at 4 k-points): 14 s on 4 vCPUs (AMD EPYC).", "Our DFT code, r²SCAN DFPT Γ-point phonons, permittivity and Born charges with their ground state (8 atoms, 128 k-points, further k-points of its own for the field's response): 3.9 min on 16 vCPUs (Intel Xeon).", "pydefect, finite-size charge corrections, 14 runs: 2 to 3 s each on 4 vCPUs, summing to 37 s.", "Its runs, timed or not, include those on the perfect crystal, and any on an element, but not those behind its hull of competing phases."]}}